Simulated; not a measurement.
{"formula": "Tl2VBr4F2", "space_group": "I4/mmm", "property": "orbital make-up of the electronic states", "method": {"name": "r²SCAN+U+rVV10 (U = 1 eV on V), with Löwdin's projections of the states", "program": "our DFT code", "known_error": "In our tests on eleven compounds of Cr to Ni, VASP's U, which acts on other orbitals than our DFT code's, gave the d states 1 to 9 points more of the valence edge, in one made the lowest empty state another band's, and moved the d states' centre up by up to 0.4 eV and the anion's p down by up to 0.6 in the five where those were compared, while another choice of orbitals often changes a share by 10 to 60% of itself."}, "notes": ["Our DFT code projects the states on free atoms' orbitals, made orthogonal by Löwdin's method, and our own script averages over energy, so counts and shares are approximate.", "A shell's centre is the mean energy of the middle 80% of its filled states, over all its element's atoms, and its marks are the means around their 10% and 90% points. Its count includes its share of the bonds, so a formally empty shell has one too.", "What a shell has below the lowest energy that is counted, as in the 2s bands of N, O and F, is left out, so its count can be short.", "Energies are from the valence-band top, and states are counted down to −12 eV, or −17 for Tl 6s. A shell may have gaps between its marks, so its centre is a mean and needn't be a level. Weight in a distant band can pull a mark far out, and the centre too.", "The U lowers the filled states of the shell that it acts on and raises the empty ones, so these figures depend on its size.", "The shares of the highest filled and the lowest empty state are means over any states that are degenerate with them. Those within 0.3 eV can differ, since a flatter band nearby can outweigh that state.", "The rest of the states lies in shells that aren't named, such as most elements' outer s, or in no orbital, as between the atoms. Most metals' empty p shells aren't projected on, so their neighbours' counts and shares take in part of that weight.", "These states are calculated without spin–orbit coupling, which would split Br 4p and Tl 6p.", "The remaining notes are on the crystal's structure and ground state.", "In our tests on five chlorides and bromides, the gap in r²SCAN with a U was up to 1.5 eV too narrow. We have tested no fluoride, whose gap may be several eV too narrow.", "r²SCAN+U+rVV10 can choose the wrong magnetic order, or give one to a crystal that really has none.", "A U can give moments to a compound with one d electron that really has none, as it does the metal SrVO₃, and VO₂, whose ions really pair."], "caution": "The crystal's structure or ground state is in some doubt; see the notes after the results.", "structure": {"cell": {"a": 7.404, "c": 8.545}, "sites": [["Tl", "4d", 0, 0.5, 0.25], ["V", "2a", 0, 0, 0], ["Br", "8h", 0.2416, 0.2416, 0], ["F", "4e", 0, 0, 0.206]], "relaxed_in": "r²SCAN+U+rVV10 (U = 1 eV on V)", "starting_structure": "a calculated one, made by putting other elements into a structure from the Materials Project or the Crystallography Open Database and relaxing it with the learned potential PET-OMat"}, "values": {"filled_shells": {"Tl 6s": {"electrons_per_atom": 2.0, "centre_eV": -3.37, "lower_mark_eV": -5.1, "upper_mark_eV": -0.5}, "Tl 6p": {"electrons_per_atom": 0.6, "centre_eV": -2.3, "lower_mark_eV": -4.5, "upper_mark_eV": -1.1}, "V 3d": {"electrons_per_atom": 3.0, "centre_eV": -3.47, "lower_mark_eV": -6.0, "upper_mark_eV": -1.0}, "Br 4p": {"electrons_per_atom": 5.3, "centre_eV": -1.96, "lower_mark_eV": -4.0, "upper_mark_eV": -0.7}, "F 2p": {"electrons_per_atom": 5.5, "centre_eV": -4.95, "lower_mark_eV": -6.2, "upper_mark_eV": -3.7}}, "shares_within_0.3_eV_of_the_valence_band_top_percent": {"Br 4p": 58, "Tl 6s": 29, "V 3d": 10, "Tl 6p": 2, "the rest": 1}, "shares_within_0.3_eV_of_the_conduction_band_bottom_percent": {"V 3d": 79, "F 2p": 15, "Br 4p": 4, "Tl 6p": 1, "the rest": 1}, "shares_of_the_highest_filled_state_percent": {"Br 4p": 46, "Tl 6s": 35, "V 3d": 17, "Tl 6p": 1, "the rest": 1}, "shares_of_the_lowest_empty_state_percent": {"V 3d": 80, "F 2p": 15, "Br 4p": 2, "Tl 6p": 2, "the rest": 1}}, "ground_state": {"method": "r²SCAN+U+rVV10", "program": "our DFT code", "energy_above_hull_meV_per_atom": 51, "magnetic_order": "antiferromagnetic"}, "notes_on_the_results": {"notes": ["The remaining notes are on the crystal's structure and ground state.", "The crystal's relaxation began in space group Fmmm with 9 atoms in the primitive cell, and ended within 0.03 Å of the higher symmetry of space group I4/mmm.", "The electrons with a U may settle in several states, and this is the lowest that a search found in this cell."]}, "run_times": {"this_property": ["Our DFT code, r²SCAN+U+rVV10 single point with density of states (18 atoms, 48 k-points, 448-point k-mesh for the density of states, spin-polarised): 54 s on 16 vCPUs (Intel Xeon)."]}}